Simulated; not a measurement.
{"formula": "Ta3MnB7", "space_group": "Cmcm", "property": "orbital make-up of the electronic states", "method": {"name": "r²SCAN, with Löwdin's projections of the states", "program": "our DFT code", "known_error": "In our tests on 61 crystals, our DFT code and VASP agreed within 0.05 eV on a centre and 1 point on a share nine times in ten, but another choice of orbitals often changes a share by 10 to 60% of itself, and typically moves a centre by 0.1 eV, or by 0.3 for an early metal's d and 0.7 for a metal's p."}, "notes": ["Our DFT code projects the states on free atoms' orbitals, made orthogonal by Löwdin's method, and our own script averages over energy, so counts and shares are approximate.", "A shell's centre is the mean energy of the middle 80% of its filled states, over all its element's atoms, and its marks are the means around their 10% and 90% points. Its count includes its share of the bonds, so a formally empty shell has one too.", "Energies are from the Fermi level, and states are counted down to −12 eV, or −17 for Ta 5d and B 2p. A shell may have gaps between its marks, so its centre is a mean and needn't be a level. Weight in a distant band can pull a mark far out, and the centre too.", "Densities of states are of both spins, and are converged to about 5%, except beside narrow peaks and in dips. Those at the Fermi level are averaged over about 0.1 eV, so beside a steep edge they take in its tail.", "The rest of the states lies in shells that aren't named, such as most elements' outer s, or in no orbital, as between the atoms. Most metals' empty p shells aren't projected on, so their neighbours' counts and shares take in part of that weight.", "These states are calculated without spin–orbit coupling, which would split Ta 5d."], "values": {"filled_shells": {"Ta 5d": {"electrons_per_atom": 3.9, "centre_eV": -4.54, "lower_mark_eV": -9.8, "upper_mark_eV": -1.0}, "Mn 3d": {"electrons_per_atom": 5.9, "centre_eV": -2.52, "lower_mark_eV": -6.2, "upper_mark_eV": -0.4}, "B 2p": {"electrons_per_atom": 2.6, "centre_eV": -6.35, "lower_mark_eV": -11.3, "upper_mark_eV": -3.2}}, "states_at_the_fermi_level_per_eV_per_atom": 0.28, "mean_states_per_eV_per_atom_in_ranges_from_the_fermi_level": {"−1.5 to 0 eV": 0.29, "−0.3 to 0 eV": 0.29, "0 to 0.3 eV": 0.24, "0 to 1.5 eV": 0.33}, "shares_at_the_fermi_level_percent": {"Ta 5d": 40, "Mn 3d": 39, "B 2p": 17, "the rest": 3}, "states_at_the_fermi_level_per_eV_per_atom_of_its_element": {"Ta 5d": 0.41, "Mn 3d": 1.19, "B 2p": 0.075}}, "structure": {"cell": {"a": 3.175, "b": 14.198, "c": 8.766}, "sites": [["Ta", "4c", 0, 0.2494, 0.25], ["Ta", "8f", 0, 0.1066, 0.5535], ["Mn", "4c", 0, 0.0483, 0.25], ["B", "4c", 0, 0.4324, 0.25], ["B", "8f", 0, 0.2728, 0.5336], ["B", "8f", 0, 0.3681, 0.6518], ["B", "8f", 0, 0.4854, 0.5947]], "relaxed_in": "r²SCAN", "starting_structure": "a calculated one from the Alexandria database"}, "ground_state": {"method": "r²SCAN", "program": "our DFT code", "energy_above_hull_meV_per_atom": 56, "magnetic_order": "none"}, "notes_on_the_results": {"notes": ["Within 1.5 eV of the Fermi level the density of states, per eV and atom and averaged over about 0.1 eV, is highest (0.50) at −0.75 eV. It stays above half of that from −1.03 to −0.38 eV. Within 1.5 eV of the Fermi level it is lowest (0.14) at the lower end of that range."]}, "run_times": {"this_property": ["Our DFT code, r²SCAN single point with density of states (22 atoms, 484 k-points, 3,528-point k-mesh for the density of states): 78 s on 16 vCPUs (AMD EPYC)."]}}